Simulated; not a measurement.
{"formula": "Sc3Ag9Zn2", "space_group": "Immm", "property": "electric field gradients and quadrupole couplings", "method": {"name": "r²SCAN", "program": "dft", "known_error": "In our tests on 74 crystals, 83 quadrupole couplings of various elements lay typically 10% from the measured ones, and within 25% four times in five, though small ones can be far off."}, "notes": ["The gradients are for atoms at rest. Vzz is the tensor's principal value of largest size. A coupling is the size of eQVzz/h, for the isotope's tabulated quadrupole moment Q (Stone, IAEA, INDC(NDS)-0833, 2021). A site's number counts its element's sites in the structure's order."], "caution": "Some of these results are doubtful; see the notes after them.", "structure": {"cell": {"a": 3.79, "b": 11.329, "c": 12.042}, "sites": [["Sc", "2a", 0, 0, 0], ["Sc", "4i", 0, 0, 0.2896], ["Ag", "2d", 0.5, 0, 0.5], ["Ag", "8l", 0, 0.2994, 0.1555], ["Ag", "8l", 0, 0.3764, 0.3727], ["Zn", "4h", 0, 0.1721, 0.5]], "relaxed_in": "r²SCAN", "starting_structure": "a guess, made by putting other elements into a known structure and scaling its cell"}, "values": {"sites": {"Sc1": {"Vzz_1e21_V_per_m2": 2.6, "asymmetry": 0.48, "Vzz_axis": "along b", "isotope": "45Sc", "quadrupole_coupling_size_MHz": 13.8, "highest_NQR_line_MHz": 2.89}, "Sc2": {"Vzz_1e21_V_per_m2": -1.27, "asymmetry": 0.92, "Vzz_axis": "along a", "isotope": "45Sc", "quadrupole_coupling_size_MHz": 6.76, "highest_NQR_line_MHz": 1.32}, "Ag1": {"Vzz_1e21_V_per_m2": 4.33, "asymmetry": 0.22}, "Ag2": {"Vzz_1e21_V_per_m2": -3.75, "asymmetry": 0.35}, "Ag3": {"Vzz_1e21_V_per_m2": -8.13, "asymmetry": 0.41}, "Zn": {"Vzz_1e21_V_per_m2": 1.43, "asymmetry": 0.31, "isotope": "67Zn", "quadrupole_coupling_size_MHz": 4.23, "highest_NQR_line_MHz": 1.25}}}, "ground_state": {"method": "r²SCAN", "program": "dft", "energy_above_hull_meV_per_atom": 143, "magnetic_order": "none"}, "notes_on_the_results": {"notes": ["At Ag1, Ag2, Ag3 and Zn, a coarser mesh of k-points may change the gradient by up to a quarter, or by 0.04 × 10²¹ V/m² where it is small.", "Where the asymmetry is near 1, Vzz's sign and axis say little.", "The remaining notes are on the crystal's structure and ground state.", "The crystal's relaxation moved far from the starting structure."]}, "run_times": {"this_property": ["r²SCAN single point with electric field gradients, 2 runs (14 atoms): 17 s (324 k-points) and 29 s (768 k-points) on 16 vCPUs (Intel Xeon)."]}}